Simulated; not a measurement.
{"formula": "MoTe2", "space_group": "P-6m2", "property": "Pockels effect", "method": {"name": "r²SCAN perturbation theory for χ⁽²⁾, the Raman tensors and the Born charges, and r²SCAN+rVV10 finite displacements for the vibrations at Γ, in a clamped cell at 0 K and at low optical frequency", "program": "The DFT code, with our own scripts for combining those by Veithen, Gonze and Ghosez's formula", "known_error": "In our tests on three crystals whose gaps in r²SCAN are under 1.5 eV, CdSe's r was 0.9 times the measured one, GaAs's 1.4 times, and CuCl's had the wrong sign."}, "notes": ["r is in Voigt's notation, with x along a and z along c. Symmetry gives the entries that aren't listed, and all change sign in the inverted crystal.", "Each largest value is over all polarisations of the light and directions of the field. The field's sense, which isn't given, is the one that makes r positive, and its parts' signs follow that.", "A field E changes the refractive index n by −n³rE/2.", "The values leave out spin–orbit coupling.", "The remaining notes are on the crystal's structure and ground state.", "Without spin–orbit coupling, a narrow gap in r²SCAN+rVV10 of a compound of Sb, Te, Hg or Tl can be too wide as well as too narrow."], "structure": {"cell": {"a": 3.547, "c": 28.715}, "sites": [["Mo", "1a", 0, 0, 0], ["Mo", "1d", "1/3", "2/3", 0.5], ["Mo", "2g", 0, 0, 0.2523], ["Te", "2g", 0, 0, 0.4376], ["Te", "2h", "1/3", "2/3", 0.0624], ["Te", "2i", "2/3", "1/3", 0.1899], ["Te", "2i", "2/3", "1/3", 0.3147]], "relaxed_in": "r²SCAN+rVV10", "starting_structure": "a calculated one from the Open Quantum Materials Database"}, "values": {"largest_r_pm_per_V": 0.06, "largest_n3r_pm_per_V": 5.0, "largest_n3r_over_the_permittivity_along_the_field_pm_per_V": 0.25, "of_the_largest_r": {"light_polarised": "along a", "field": "at θ = 90° from z and φ = 90° from x", "electrons_part_pm_per_V": 0.1, "ions_part_pm_per_V": -0.03, "clamped_permittivity_along_the_field": 20.3, "vibrations_that_give_most": [{"frequency_cm-1": 238, "part_pm_per_V": -0.03, "kinetic_energy": "73% on Mo and 27% on Te"}, {"frequency_cm-1": 238, "part_pm_per_V": -0.01, "kinetic_energy": "73% on Mo and 27% on Te"}]}, "of_the_largest_n3r_over_the_permittivity": {"light_polarised": "along a", "field": "at θ = 56° from z and φ = 90° from x", "refractive_index": 4.325, "r_pm_per_V": 0.05, "electrons_part_pm_per_V": 0.08, "ions_part_pm_per_V": -0.03, "clamped_permittivity_along_the_field": 16.6, "vibrations_that_give_most": [{"frequency_cm-1": 238, "part_pm_per_V": -0.03, "kinetic_energy": "73% on Mo and 27% on Te"}, {"frequency_cm-1": 238, "part_pm_per_V": -0.01, "kinetic_energy": "73% on Mo and 27% on Te"}]}, "r_pm_per_V": {"r22": 0.06}, "electrons_parts_pm_per_V": {"r22": 0.1}, "ions_parts_pm_per_V": {"r22": -0.03}, "refractive_indices_for_light_polarised": {"across c": 4.325, "along c": 2.85}}, "measured": ["Measured on MoTe2 (2H, P63/mmc): refractive index 4.84 (at 1550 nm, in the basal plane, spectroscopic ellipsometry).", "Measured on MoTe2 (2H, P63/mmc): refractive index 3.3 (at 1550 nm, along c, spectroscopic ellipsometry)."], "ground_state": {"method": "r²SCAN+rVV10", "program": "dft", "energy_above_hull_meV_per_atom": 8, "magnetic_order": "none"}, "notes_on_the_results": {"notes": ["The electrons' response keeps r²SCAN's own gap, which is about 1.1 eV on its k-mesh, though a mesh can miss the band edges. The cell is clamped, as above its acoustic resonances, so the part that a piezoelectric strain adds is left out.", "The product n³r is largest for about the same light and field as r.", "The remaining notes are on the crystal's structure and ground state.", "The crystal lies 8 meV per atom above another structure of this formula, a measured one (COD 9009147) in space group P6_3/mmc."]}, "run_times": {"this_property": ["r²SCAN DFPT Raman tensors and χ⁽²⁾ with their ground state (12 atoms, 49 k-points, 392-point k-mesh for the density and further k-points of its own for the field's response): 4.2 min on 16 vCPUs (AMD EPYC).", "r²SCAN+rVV10 finite-difference Γ-point phonons with their ground state (12 atoms, 162 k-points): 2.5 min on 16 vCPUs (AMD EPYC).", "r²SCAN DFPT permittivity and Born charges with their ground state (12 atoms, 162 k-points, further k-points of its own for the field's response): 43 s on 16 vCPUs (AMD EPYC).", "Together these used 2.0 vCPU-hours."]}}